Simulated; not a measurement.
{"formula": "Mn3Fe2V(PO4)6", "space_group": "P1", "property": "orbital make-up of the electronic states", "method": {"name": "r²SCAN+U (U = 1.7 eV on Mn, 2.5 eV on Fe and 1 eV on V), with Löwdin's projections of the states", "program": "our DFT code", "known_error": "In our tests on eleven compounds of Cr to Ni, VASP's U, which acts on other orbitals than our DFT code's, gave the d states 1 to 9 points more of the valence edge, in one made the lowest empty state another band's, and moved the d states' centre up by up to 0.4 eV and the anion's p down by up to 0.6 in the five where those were compared, while another choice of orbitals often changes a share by 10 to 60% of itself."}, "notes": ["Our DFT code projects the states on free atoms' orbitals, made orthogonal by Löwdin's method, and our own script averages over energy, so counts and shares are approximate.", "A shell's centre is the mean energy of the middle 80% of its filled states, over all its element's atoms, and its marks are the means around their 10% and 90% points. Its count includes its share of the bonds, so a formally empty shell has one too.", "What a shell has below the lowest energy that is counted, as in the 2s bands of N, O and F, is left out, so its count can be short.", "Energies are from the valence-band top, and states are counted down to −12 eV. A shell may have gaps between its marks, so its centre is a mean and needn't be a level. Weight in a distant band can pull a mark far out, and the centre too.", "The U lowers the filled states of the shell that it acts on and raises the empty ones, so these figures depend on its size.", "The shares of the highest filled and the lowest empty state are means over any states that are degenerate with them. Those within 0.3 eV can differ, since a flatter band nearby can outweigh that state.", "The rest of the states lies in shells that aren't named, such as most elements' outer s, or in no orbital, as between the atoms. Most metals' empty p shells aren't projected on, so their neighbours' counts and shares take in part of that weight.", "The remaining notes are on the crystal's structure and ground state.", "In our tests on oxides, the gap in r²SCAN with a U missed measured ones by 0.5 eV on average, and was about as often too wide as too narrow.", "r²SCAN+U can choose the wrong magnetic order, or give one to a crystal that really has none.", "With a U, an order of the d orbitals can distort a crystal far more than it really does."], "caution": "The crystal's structure or ground state is in some doubt; see the notes after the results.", "structure": {"cell": {"a": 8.234, "b": 8.437, "c": 8.532, "alpha": 60.41, "beta": 61.29, "gamma": 89.98}, "sites": [["Mn", "1a", 0, 0, 0], ["Mn", "1a", 0.1443, 0.7119, 0.577], ["Mn", "1a", 0.5019, 0.5026, 0.992], ["Fe", "1a", 0.07, 0.3578, 0.2836], ["Fe", "1a", 0.5725, 0.8572, 0.2841], ["V", "1a", 0.6417, 0.2176, 0.57], ["P", "1a", 0.3064, 0.3906, 0.5068], ["P", "1a", 0.3195, 0.8162, 0.7887], ["P", "1a", 0.3341, 0.1141, 0.0629], ["P", "1a", 0.8235, 0.3129, 0.0801], ["P", "1a", 0.8237, 0.8981, 0.7845], ["P", "1a", 0.8257, 0.6145, 0.4844], ["O", "1a", 0.0054, 0.4682, 0.8784], ["O", "1a", 0.0088, 0.8682, 0.6528], ["O", "1a", 0.0135, 0.6698, 0.4633], ["O", "1a", 0.1331, 0.8548, 0.9078], ["O", "1a", 0.1363, 0.2327, 0.733], ["O", "1a", 0.1413, 0.0365, 0.1016], ["O", "1a", 0.2707, 0.401, 0.3433], ["O", "1a", 0.3047, 0.6212, 0.9662], ["O", "1a", 0.3089, 0.2797, 0.0953], ["O", "1a", 0.3341, 0.5872, 0.4774], ["O", "1a", 0.3389, 0.8045, 0.6057], ["O", "1a", 0.3736, 0.96, 0.222], ["O", "1a", 0.5016, 0.3526, 0.4654], ["O", "1a", 0.5021, 0.9747, 0.6758], ["O", "1a", 0.5073, 0.1894, 0.8343], ["O", "1a", 0.6341, 0.3459, 0.103], ["O", "1a", 0.6397, 0.7355, 0.9145], ["O", "1a", 0.642, 0.5691, 0.6854], ["O", "1a", 0.8103, 0.1145, 0.1073], ["O", "1a", 0.8143, 0.7779, 0.2942], ["O", "1a", 0.8137, 0.9221, 0.9586], ["O", "1a", 0.8282, 0.0949, 0.617], ["O", "1a", 0.8304, 0.2831, 0.2725], ["O", "1a", 0.8357, 0.4454, 0.4556]], "relaxed_in": "r²SCAN+U (U = 1.7 eV on Mn, 2.5 eV on Fe and 1 eV on V)", "starting_structure": "a calculated one from the Materials Project"}, "values": {"filled_shells": {"Mn 3d": {"electrons_per_atom": 4.8, "centre_eV": -4.46, "lower_mark_eV": -7.4, "upper_mark_eV": -1.4}, "Fe 3d": {"electrons_per_atom": 6.1, "centre_eV": -3.25, "lower_mark_eV": -5.9, "upper_mark_eV": -0.2}, "V 3d": {"electrons_per_atom": 2.9, "centre_eV": -3.91, "lower_mark_eV": -8.0, "upper_mark_eV": -0.3}, "P 3p": {"electrons_per_atom": 1.0, "centre_eV": -6.27, "lower_mark_eV": -7.8, "upper_mark_eV": -3.3}, "O 2p": {"electrons_per_atom": 5.0, "centre_eV": -4.1, "lower_mark_eV": -7.9, "upper_mark_eV": -1.5}}, "shares_within_0.3_eV_of_the_valence_band_top_percent": {"Fe 3d": 73, "V 3d": 12, "O 2p": 11, "Mn 3d": 2, "the rest": 2}, "shares_within_0.3_eV_of_the_conduction_band_bottom_percent": {"Mn 3d": 54, "O 2p": 33, "P 3p": 2, "V 3d": 1, "the rest": 10}, "shares_of_the_highest_filled_state_percent": {"Fe 3d": 91, "O 2p": 6, "the rest": 2}, "shares_of_the_lowest_empty_state_percent": {"Mn 3d": 58, "O 2p": 25, "P 3p": 3, "V 3d": 3, "the rest": 12}, "other_spins_edge_below_the_valence_band_top_eV": 0.28, "other_spins_edge_above_the_conduction_band_bottom_eV": 1.29, "top_and_bottom_have_opposite_spins": true}, "ground_state": {"method": "r²SCAN+U", "program": "our DFT code", "energy_above_hull_meV_per_atom": 68, "magnetic_order": "ferromagnetic", "kind_of_order_is_decided_in_this_method": false}, "notes_on_the_results": {"notes": ["The remaining notes are on the crystal's structure and ground state.", "The crystal's relaxation began in space group R3 with 36 atoms in the primitive cell, and didn't keep that symmetry.", "The magnetic order is undecided, since the lowest states are too close to rank with confidence.", "The gap depends on the order: in r²SCAN+U and on the same k-points, another state, with opposed spins and no net moment, has a gap that is 0.17 eV wider.", "The electrons with a U may settle in several states, and this is the lowest that a search found in this cell."]}, "run_times": {"this_property": ["Our DFT code, r²SCAN+U single point with density of states (36 atoms, 5×5×5 k-mesh, 576-point k-mesh for the density of states, spin-polarised): 16 min on 16 vCPUs (AMD EPYC)."]}}